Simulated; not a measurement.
{"formula": "Cs2SnW3O12", "space_group": "C2", "property": "spin–orbit splittings at the band edges", "method": {"name": "r²SCAN with spin–orbit coupling", "program": "dft", "known_error": "In our tests on 11 semiconductors with no atom heavier than tellurium, r²SCAN's split-off energies were typically 5% under the measured ones (in Carrier and Wei, arXiv:cond-mat/0403409), while its gaps are usually too narrow, and its spin splittings have had only one test against measurement (Sakano et al., arXiv:1205.3005)."}, "notes": ["The bands, and so the gap, were made self-consistent with spin–orbit coupling, with no atom moved.", "Coordinates of k are in the reciprocal axes of the conventional cell.", "The remaining notes are on the crystal's structure and ground state.", "In a wide-gap oxide of Ti, V, Nb, Ta, Mo or W, the gap in r²SCAN is typically 0 to 15% below the measured edge of absorption, by our tests."], "structure": {"cell": {"a": 12.555, "b": 7.444, "c": 7.297, "beta": 124.13}, "sites": [["Cs", "4c", 0.1284, 0, 0.3763], ["Sn", "2a", 0, 0.5286, 0], ["W", "2b", 0, 0.4844, 0.5], ["W", "4c", 0.2472, 0.7406, 0.9793], ["O", "4c", 0.0649, 0.5272, 0.3275], ["O", "4c", 0.1227, 0.3275, 0.6896], ["O", "4c", 0.1278, 0.6959, 0.6902], ["O", "4c", 0.1299, 0.3316, 0.0629], ["O", "4c", 0.1326, 0.7226, 0.0663], ["O", "4c", 0.1896, 0.0164, 0.9412]], "relaxed_in": "r²SCAN", "starting_structure": "a guess, made by putting other elements into another crystal's structure, and relaxing or resizing it with learned potentials"}, "values": {"r²SCAN_gap_without_the_coupling_eV": 3.39, "r²SCAN_gap_with_the_coupling_eV": 3.31, "valence_top_at": "near k = (0.87, 0.29, −0.25)", "conduction_bottom_at": "near k = (0.67, 0, −0.08)", "valence_spin_splitting_meV": 4, "conduction_spin_splitting_meV": 200}, "ground_state": {"method": "r²SCAN", "program": "dft", "energy_above_hull_meV_per_atom": 0, "magnetic_order": "none"}, "notes_on_the_results": {"notes": ["Without the coupling, neither edge is a threefold level that lies clear of the other bands, so no split-off energy is given.", "Spins at the valence edge: the band's two branches lie 4.5 meV apart. The edge is a valley away from the k-points at which time reversal makes them meet, so it has no linear coefficient.", "Spins at the conduction edge: the band's two branches lie 195 meV apart, with their spins along [1 0 −1]. The edge is a valley away from the k-points at which time reversal makes them meet, so it has no linear coefficient. Of such points the band comes nearest to the edge at the zone-boundary point k = (1, 0, 0), 41 meV higher, near which its branches part by 2αk, with α of 0.36 eV Å roughly along [1 0 2], 0.06 along [0 1 0], and next to nothing at right angles to both."]}, "run_times": {"this_property": ["r²SCAN+SOC single point with band energies (18 atoms, 36 k-points, with a search for the band edges over many further k-points): 47 s on 16 vCPUs (AMD EPYC)."]}}